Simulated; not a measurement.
{"formula": "VNi2Ru", "space_group": "P4/mmm", "property": "relaxed structure and formation energy", "method": {"name": "r²SCAN", "program": "dft", "known_error": "On magnetic metals in our tests, it missed measured formation enthalpies by 0.08 eV per atom and volumes by 2% on average. Its competing phases and elements may have used any of our builds. Put on one zero, their energies agreed within 0.13 meV per atom in nine of ten, but about one magnetic run in fifty ended in another state."}, "notes": ["A learned potential took the relaxation's first steps, and DFT finished it. No distortion of lower symmetry was looked for, except any that an order of spins or orbitals brings, so the crystal may be unstable against one.", "The hull is built from a list of measured and predicted phases of these elements, in the same method. Most of those were relaxed by a learned potential and then loosely by DFT, which in a few left the potential's cell as it was.", "In our tests the cohesive energies of 22 transition metals missed by 0.4 eV per atom on average, and a compound carries its elements' errors in proportion.", "The states at the Fermi level are averaged over about 0.1 eV.", "The formation energy is relative to bcc V, ferromagnetic fcc Ni and hcp Ru.", "Our list of phases has no other structure of this formula, so none was compared."], "caution": "Some of these results are doubtful; see the notes after them.", "values": {"formation_energy_eV_per_atom": -0.209, "energy_above_hull_meV_per_atom": 4, "cohesive_energy_eV_per_atom": 5.28, "band_gap_eV": 0.0, "states_at_fermi_level_per_eV_per_atom": 0.45, "unenhanced_sommerfeld_coefficient_mJ_per_K2_per_mol_of_atoms": 1.07, "density_g_per_cm3": 9.5, "volume_Å3_per_atom": 11.77, "magnetic_order": "ferrimagnetic", "kind_of_order_is_decided_in_this_method": true, "net_moment_μB_per_formula_unit": 0.71, "dimensions_of_bonding": 3, "is_polar": false, "nearest_neighbours_Å": {"Ni–Ni": 2.49, "V–Ru": 2.49}, "neighbours": {"V": "4 Ru at 2.49 Å and 8 Ni at 2.59 Å [cuboctahedron]", "Ni": "4 Ni at 2.49 Å, 4 V at 2.59 Å and 4 Ru at 2.59 Å [cuboctahedron]", "Ru": "4 V at 2.49 Å and 8 Ni at 2.59 Å [cuboctahedron]"}, "shortest_distances_of_other_pairs_Å": {"V–V": 3.52, "Ru–Ru": 3.52}, "lowest_mixture_of_other_formulas": [{"formula": "VNi3", "space_group": "I4/mmm", "share_of_atoms": 0.667, "formation_energy_eV_per_atom": -0.223, "structure_is_from": "the Materials Project"}, {"formula": "V3Ru5", "space_group": "Pbam", "share_of_atoms": 0.222, "formation_energy_eV_per_atom": -0.29, "structure_is_by_analogy": true}, {"formula": "Ru", "share_of_atoms": 0.111}], "energy_above_that_mixture_meV_per_atom": 4}, "structure": {"cell": {"a": 3.521, "c": 3.797}, "sites": [["V", "1a", 0, 0, 0], ["Ni", "2e", 0, 0.5, 0.5], ["Ru", "1c", 0.5, 0.5, 0]], "relaxed_in": "r²SCAN", "before_relaxation": {"source": "a calculated one from the Alexandria database", "space_group": "P4/mmm", "cell": {"a": 3.577, "c": 3.788}, "sites": [["V", "1a", 0, 0, 0], ["Ni", "2e", 0, 0.5, 0.5], ["Ru", "1c", 0.5, 0.5, 0]]}}, "notes_on_the_results": {"notes": ["DFT often gives a metal weak moments that the real one lacks, so this one's may not be real."]}, "run_times": {"relaxation_and_ground_state": ["The learned potential PET-OMat, first guess at the structure, which DFT may not use (4 atoms): 8 s on 4 vCPUs (Intel Xeon).", "r²SCAN single point (4 atoms, 192 k-points, spin-polarised): 10 s on 4 vCPUs (AMD EPYC).", "r²SCAN relaxation (4 atoms, 768 k-points, spin-polarised, 5 steps): 14 s on 4 vCPUs (AMD EPYC).", "r²SCAN relaxation, 2 runs (spin-polarised): 15 s (4 atoms, 4,400 k-points, 4 steps) and 18 s (8 atoms, 432 k-points, 5 steps) on 16 vCPUs (AMD EPYC).", "r²SCAN single point, 14 runs (light settings): from 6 s (4 atoms, 896 k-points) to 27 s (8 atoms, 448 k-points, spin-polarised) on 4 vCPUs (AMD EPYC), summing to 2.9 min.", "r²SCAN single point, 2 runs (8 atoms, spin-polarised): 8 s (8×8×8 k-mesh, light settings) and 19 s (10×10×10 k-mesh) on 16 vCPUs (AMD EPYC).", "r²SCAN single point with band energies (4 atoms, 4,400 k-points, bands at 382 k-points, spin-polarised): 12 s on 16 vCPUs (AMD EPYC).", "Together these used 33 vCPU-minutes."]}}